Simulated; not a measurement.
{"formula": "Ti3GaC2", "space_group": "P6_3/mmc", "property": "Seebeck coefficient against doping and temperature", "of": {"carriers": "electrons"}, "method": {"name": "Boltzmann equation at a constant relaxation time, on r²SCAN's bands with spin–orbit coupling", "program": "The DFT code and BoltzTraP2 26.3.1", "known_error": "In our tests on six undoped semimetals at 300 K, it had the wrong sign in four, and missed the measured coefficients by 9 to 177 μV/K. In later tests with the DFT code on ScAs and WSi₂, whose bands overlap by over 1 eV, it had the right signs, and missed their small coefficients by up to 7 μV/K. Our only test on a doped crystal whose bands overlap by over 0.1 eV in r²SCAN was Cu₃SbSe₄, which is really a semiconductor, and there it missed measured coefficients by up to 340 μV/K. Our checks add no k-points between the lines that a note describes, so a value can occasionally be off by several times what they show, above all where many bands cross near an edge, as in a supercell."}, "notes": ["Each mass is that of one parabolic band with as many electrons and the same conductivity or Seebeck coefficient. Those are of the electrons alone, and count the undoped crystal's own among them. The Seebeck mass is null where no such band was found.", "The values without an axis are for grains of all orientations side by side.", "While one sign of carrier conducts, the coefficient depends on how the relaxation time changes with energy, and not on its length. The second set of values has scattering in proportion to the density of states, which in doped crystals missed measurements by more, nearly always falling short, and sometimes had the wrong sign. Among undoped semimetals it had the measured sign in CoSi, NbP, NbAs, TaAs and ScAs, but on r²SCAN's bands not in Fe₂VAl.", "Doping only moves the Fermi level in the static crystal's bands, which is crude at 10²¹ per cm³. Phonon drag and polarons are left out, and whether the crystal can be so doped or so heated isn't calculated."], "caution": "Some of these results are doubtful; see the notes after them.", "structure": {"cell": {"a": 3.078, "c": 18.25}, "sites": [["Ti", "2a", 0, 0, 0], ["Ti", "4f", "1/3", "2/3", 0.1296], ["Ga", "2b", 0, 0, 0.25], ["C", "4f", "1/3", "2/3", 0.5709]], "relaxed_in": "r²SCAN", "starting_structure": "a calculated one from the Materials Cloud three-dimensional crystals database, as copied in the data set Massive Atomic Diversity"}, "values": {"net_doping_per_cm3": [1e+18, 1e+19, 1e+20, 1e+21], "seebeck_coefficient_microvolt_per_K": {"300 K": [12, 12, 13, 13], "600 K": [21, 21, 21, 22], "900 K": [26, 26, 26, 26]}, "seebeck_coefficient_with_scattering_by_density_of_states_microvolt_per_K": {"300 K": [14, 14, 14, 13], "600 K": [17, 17, 17, 15], "900 K": [18, 18, 18, 17]}, "seebeck_coefficient_by_axis_microvolt_per_K": {"a": {"300 K": [13, 13, 13, 14], "600 K": [22, 22, 23, 24], "900 K": [29, 29, 29, 30]}, "c": {"300 K": [11, 11, 11, -1], "600 K": [8, 8, 7, -4], "900 K": [0, 0, -1, -11]}}, "conductivity_over_relaxation_time_1e18_per_ohm_m_s": {"300 K": [260, 260, 260, 240], "600 K": [260, 260, 260, 240], "900 K": [260, 260, 260, 240]}, "conductivity_over_relaxation_time_by_axis_1e18_per_ohm_m_s": {"a": {"300 K": [360, 360, 360, 330], "600 K": [360, 360, 350, 330], "900 K": [350, 350, 350, 330]}, "c": {"300 K": [62, 62, 61, 59], "600 K": [66, 66, 66, 65], "900 K": [71, 71, 70, 71]}}, "undoped_seebeck_coefficient_microvolt_per_K": {"300 K": 12, "600 K": 21, "900 K": 26}, "undoped_seebeck_coefficient_with_scattering_by_density_of_states_microvolt_per_K": {"300 K": 14, "600 K": 17, "900 K": 18}, "undoped_seebeck_coefficient_by_axis_microvolt_per_K": {"a": {"300 K": 13, "600 K": 22, "900 K": 29}, "c": {"300 K": 11, "600 K": 8, "900 K": 0}}, "undoped_conductivity_over_relaxation_time_1e18_per_ohm_m_s": {"300 K": 260, "600 K": 260, "900 K": 260}, "undoped_conductivity_over_relaxation_time_by_axis_1e18_per_ohm_m_s": {"a": {"300 K": 360, "600 K": 360, "900 K": 350}, "c": {"300 K": 62, "600 K": 66, "900 K": 71}}, "undoped_carriers_of_each_sign_per_cm3": {"300 K": 7.8e+21, "600 K": 7.8e+21, "900 K": 7.8e+21}, "fermi_level_above_the_conduction_band_bottom_eV": {"300 K": [1.12, 1.12, 1.12, 1.16], "600 K": [1.12, 1.12, 1.12, 1.16], "900 K": [1.12, 1.12, 1.12, 1.17]}, "conductivity_mass_in_electron_masses": {"300 K": [1.9, 1.9, 1.9, 2.1], "600 K": [1.9, 1.9, 1.9, 2.0], "900 K": [1.8, 1.8, 1.9, 2.0]}, "seebeck_mass_in_electron_masses": {"300 K": [null, null, null, null], "600 K": [null, null, null, null], "900 K": [null, null, null, null]}, "overlap_of_these_bands_eV": 1.91}, "ground_state": {"method": "r²SCAN", "program": "dft", "energy_above_hull_meV_per_atom": 0, "magnetic_order": "none"}, "notes_on_the_results": {"notes": ["The undoped crystal's own electrons and holes change the coefficient by 10 μV/K or more up to 10²¹ per cm³ at 300 K, up to 10²¹ at 600 K and up to 10²¹ at 900 K, and the second set's often at heavier doping and lower temperature too. Those values, of which some even have their sign reversed, hang on the overlap, and on giving electrons and holes the same relaxation time. r²SCAN can close a real gap. HSE06 gives these bands no gap.", "The bands have an overlap of 1.91 eV, against an overlap of 1.92 eV without spin–orbit coupling. A narrow gap or an overlap can change much with the method, and these results with it.", "The sums count the calculated bands' states within 1.2 eV of the band edges, with BoltzTraP2's limit on the Fermi function's argument (fd._FD_XMAX) set to 60. For the second set, our script finds the mean squared velocity at each energy in bins of 0.005 meV, on up to eight randomly shifted k-meshes.", "BoltzTraP2 interpolated the bands from 1,881 k-points that symmetry leaves distinct, and misses further points in and around the overlap by about 3 meV. The crystal's lattice planes lie up to 18.2 Å apart, so each k-point near a band edge was put on a line of 16 across the zone, at right angles to those planes. As a check, the sums were repeated with lines of half as many, and with a Fourier series that is smoother from one line to the next, and on a coarser mesh of the interpolated bands, each time with other random shifts. That changes the given tables of Seebeck coefficients and conductivities by 4% or less, with a coefficient's size taken as at least 86 μV/K and at most 500.", "If the real crystal has a gap, even HSE06 may leave it too narrow or closed, since the structure was relaxed without one, which can move the bonds that set it.", "The undoped values hang on the overlap, and the coefficient above all on the assumption that electrons and holes have the same relaxation time.", "No doping that was calculated gives the coefficient the carriers' own sign, so they have no power factor."]}, "run_times": {"this_property": ["r²SCAN+SOC single point with band energies, 9 runs (12 atoms, 507 k-points): from 16 s (bands at 38 k-points) to 1.8 min (bands at 241 k-points) on 16 vCPUs, summing to 8.8 min.", "BoltzTraP2, band interpolation and Boltzmann transport, 4 runs (12 atoms, 20 bands): from 92 s to 2.2 min (both of those: 1,881 irreducible k-points) on 4 vCPUs, summing to 7.1 min.", "Together these used 2.8 vCPU-hours."]}}